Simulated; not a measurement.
{"formula": "Cs4PbGe3Cl12", "space_group": "Im-3m", "property": "band gap", "method": {"name": "HSE06, without phonons or spin–orbit coupling, but for the values that name the coupling", "program": "dft", "known_error": "In our tests on 56 compounds of Tl, Pb or Bi, HSE06 without spin–orbit coupling missed the measured gap by 0.5 eV on average, and was usually too wide."}, "notes": ["Whether the gap is direct is left open, since the calculated cell is nearly 4 copies of a smaller one, whose bands it folds together.", "The change that spin–orbit coupling makes to the gap is from HSE06 made self-consistent with it.", "If this is a halide perovskite, its gap with the coupling is far too narrow: in our tests by 0.5 eV with germanium, and in static cubic cells by 1.1 to 2.1 with tin and 1.5 with lead."], "structure": {"cell": {"a": 10.671}, "sites": [["Cs", "8c", 0.25, 0.25, 0.25], ["Pb", "2a", 0, 0, 0], ["Ge", "6b", 0, 0.5, 0.5], ["Cl", "12d", 0.25, 0, 0.5], ["Cl", "12e", 0.2603, 0, 0]], "relaxed_in": "r²SCAN+rVV10", "starting_structure": "a calculated one from the Alexandria database"}, "values": {"band_gap_eV": 1.6, "gap_type": null, "least_direct_gap_eV": null, "band_gap_with_spin_orbit_eV": 1.11}, "ground_state": {"method": "r²SCAN+rVV10", "program": "dft", "energy_above_hull_meV_per_atom": 28, "band_gap_eV": 1.19, "band_gap_with_spin_orbit_eV": 0.73, "magnetic_order": "none"}, "run_times": {"this_property": ["HSE06 single point with band energies (20 atoms, 3×3×3 k-mesh, bands at 2 k-points): 35 s on 16 vCPUs (Intel Xeon).", "HSE06 single point (20 atoms, 2×2×2 k-mesh): 19 s on 16 vCPUs (Intel Xeon).", "HSE06+SOC single point (20 atoms, 2×2×2 k-mesh): 2.2 min on 16 vCPUs (Intel Xeon).", "Together these used 50 vCPU-minutes."]}}